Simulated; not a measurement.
{"conductor": "WC (WC type)", "space_group": "P-6m2 (187)", "shape": "a free-standing (0001) film with both faces ending in W", "atoms_in_the_bare_cut's_repeat": "W5C4", "cover_on_the_upper_face": "F", "nominal_thickness_nm_at_r²SCAN's_lattice": 1.28, "series": ["The (0001) films of WC (WC type) with both faces ending in W, with F on the upper face", "Covers on the 1.28 nm (0001) film of WC (WC type) with both faces ending in W"], "about": "The ballistic conductance counts the channels that are open along the current, with the atoms at rest. It's the most that this perfect periodic structure could pass, with ideal contacts, and isn't a resistivity: a real line conducts far less once it's longer than a mean free path, and roughness can scatter its surface's states most.", "method": "Plane-wave PAW DFT in VASP, in r²SCAN, PBEsol, RPBE and PBEsol+SOC, at 450 eV, with the datasets C, F and W_sv, about 13 Å of vacuum and no dipole correction. The structure is r²SCAN's, and in PBEsol and RPBE it's scaled evenly to that method's own bulk volume, without being relaxed again. PBEsol+SOC adds spin–orbit coupling to PBEsol's converged potential, without further self-consistency. The self-consistent run, which gives the work function, has a Gaussian smearing of 0.06 eV, and k-points that span 60 Å or more. In its fixed potential we took the bands and their slopes at 642 k-points in r²SCAN, on a mesh that is 2 times as fine near the Fermi level. Our own script then continued each level linearly across its cell of that mesh, found the chemical potential at 300 K, and averaged the number of open channels over the electrons' energies. The bulk's values are calculated likewise, along the same direction. The nominal thickness is that of a layer that holds the conductor's atoms at the bulk's mean volume for an atom. The adsorption energy is over the bare film and half of a molecule of F2, at 0 K and with no zero-point energy, so a negative one binds. 1 fΩ m² is 10⁻¹⁵ Ω m², and one quantum is 77.5 µS.", "structure_found_by": "It's a flat cut through the crystal. It keeps r²SCAN's bulk lattice along its plane, in the shortest repeat. PBEsol relaxed all its atoms, both as cut and from a shaken start with no symmetry. The shaken one ended no lower, to within 5 meV, so r²SCAN then relaxed the other. Longer repeats and other packings weren't searched, so it needn't be the lowest form, and a real film might reconstruct or break up. One F atom in each 2 of those repeats was then set on the upper face at 6 places in turn, and the whole film was shaken and relaxed in PBEsol. Those ended up to 0.43 eV apart, and r²SCAN relaxed the lowest, in any symmetry that it nearly had and that cost it no energy. It did the same for the next that was over 0.02 eV higher, and this is the lower of the two. Other coverages, other orders and starts beneath the face weren't tried. The cover has one atom in every 2 repeats of the bare film, or 6.8 per nm². It's perfectly ordered, so it changes the bands but scatters nothing. Its atoms lie 2.9 Å apart, in rows that are 5.1 Å apart and run at 60° to [11-20] and 30° to [1-100]. r²SCAN's relaxation has 0.1 eV of smearing, and k-points that span 40 Å or more. With those it also tried a start with parallel moments and one with mixed signs. No moment of 0.1 μB stayed that lowers the cell by 3 meV, so the final runs start with no spin.", "tests": "Our sums gave free electrons' exact conductance within 1% in one, two and three dimensions, but they can miscount at a node or a small gap, usually upwards, unless the mesh there is very fine. Several metals' bulk conductances are within about 1% of those that a second code, our DFT code, gave by another method, and CoSi's and CuAl2's within 3%. A finer mesh moved most tested bulks' by at most about 1%. In seven films, of Cu, Ru, Mo, NiAl, MoP, CoSi and NbAs, a cutoff of 600 eV, 5 Å more vacuum, denser k-points or a finer mesh for the bands moved r²SCAN's conductance by at most 1.1%, its excess energy by 0.4% and its work function by 0.03 eV (0.7%). ", "lab_check": "The conductance hasn't been checked against measurements. The work functions missed our check, on 24 clean faces of ten elements, in films of 1.5 nm or more, against Derry, Kern and Worth's recommended values (as arXiv:1902.07811 quotes them). On average r²SCAN's were 0.28 eV (5.9%) off, PBEsol's 0.20 eV (4.2%) and RPBE's 0.41 eV (8.7%), mostly too low, where our mark was 5%. Their changes between faces were 38 to 43% off, against a mark of 35%, though about 89% had the right sign.", "results": {"r²SCAN": {"ballistic_conductance_along": {"[11-20]": {"in_quanta_of_2e2_over_h_per_nm_of_width": 5.52, "per_area_of_the_cross_section_per_fOhm_m2": 0.334, "the_bulk's_per_fOhm_m2": 0.264, "over_the_bulk's": 1.26, "over_the_bare_film's": 0.848, "quanta_with_the_chemical_potential_shifted_by_eV": {"-0.2": 5.39, "-0.1": 5.27, "+0.1": 5.56, "+0.2": 5.38}, "conductivity_over_the_bulk's_if_all_states_had_one_lifetime": 1.08}, "[1-100]": {"in_quanta_of_2e2_over_h_per_nm_of_width": 5.62, "per_area_of_the_cross_section_per_fOhm_m2": 0.341, "the_bulk's_per_fOhm_m2": 0.264, "over_the_bulk's": 1.29, "over_the_bare_film's": 0.866, "quanta_with_the_chemical_potential_shifted_by_eV": {"-0.2": 5.39, "-0.1": 5.29, "+0.1": 5.88, "+0.2": 5.97}, "conductivity_over_the_bulk's_if_all_states_had_one_lifetime": 1.14}}, "density_of_states_at_the_chemical_potential_per_eV_and_atom_of_the_conductor": 0.193, "the_bulk's_density_of_states": 0.135, "mean_of_the_two_faces'_work_functions_eV": 4.58, "adsorption_energy_eV_per_atom": -4.05}, "PBEsol": {"lengths_scaled_by": 0.9952, "ballistic_conductance_along": {"[11-20]": {"in_quanta_of_2e2_over_h_per_nm_of_width": 6.03, "per_area_of_the_cross_section_per_fOhm_m2": 0.367, "the_bulk's_per_fOhm_m2": 0.303, "over_the_bulk's": 1.21, "over_the_bare_film's": 0.862, "quanta_with_the_chemical_potential_shifted_by_eV": {"-0.2": 6.08, "-0.1": 6.12, "+0.1": 6.39, "+0.2": 6.38}, "conductivity_over_the_bulk's_if_all_states_had_one_lifetime": 1.08}, "[1-100]": {"in_quanta_of_2e2_over_h_per_nm_of_width": 6.18, "per_area_of_the_cross_section_per_fOhm_m2": 0.376, "the_bulk's_per_fOhm_m2": 0.303, "over_the_bulk's": 1.24, "over_the_bare_film's": 0.885, "quanta_with_the_chemical_potential_shifted_by_eV": {"-0.2": 6.08, "-0.1": 6.16, "+0.1": 6.78, "+0.2": 6.95}, "conductivity_over_the_bulk's_if_all_states_had_one_lifetime": 1.11}}, "density_of_states_at_the_chemical_potential_per_eV_and_atom_of_the_conductor": 0.196, "the_bulk's_density_of_states": 0.15, "mean_of_the_two_faces'_work_functions_eV": 4.56, "adsorption_energy_eV_per_atom": -3.86}, "RPBE": {"lengths_scaled_by": 1.0065, "ballistic_conductance_along": {"[11-20]": {"in_quanta_of_2e2_over_h_per_nm_of_width": 5.71, "per_area_of_the_cross_section_per_fOhm_m2": 0.344, "the_bulk's_per_fOhm_m2": 0.275, "over_the_bulk's": 1.25, "over_the_bare_film's": 0.858, "quanta_with_the_chemical_potential_shifted_by_eV": {"-0.2": 5.73, "-0.1": 5.61, "+0.1": 5.9, "+0.2": 5.91}, "conductivity_over_the_bulk's_if_all_states_had_one_lifetime": 1.09}, "[1-100]": {"in_quanta_of_2e2_over_h_per_nm_of_width": 5.85, "per_area_of_the_cross_section_per_fOhm_m2": 0.352, "the_bulk's_per_fOhm_m2": 0.275, "over_the_bulk's": 1.28, "over_the_bare_film's": 0.879, "quanta_with_the_chemical_potential_shifted_by_eV": {"-0.2": 5.72, "-0.1": 5.62, "+0.1": 6.31, "+0.2": 6.5}, "conductivity_over_the_bulk's_if_all_states_had_one_lifetime": 1.14}}, "density_of_states_at_the_chemical_potential_per_eV_and_atom_of_the_conductor": 0.207, "the_bulk's_density_of_states": 0.151, "mean_of_the_two_faces'_work_functions_eV": 4.39, "adsorption_energy_eV_per_atom": -3.45}, "PBEsol+SOC": {"lengths_scaled_by": 0.9952, "ballistic_conductance_along": {"[11-20]": {"in_quanta_of_2e2_over_h_per_nm_of_width": 6.35, "per_area_of_the_cross_section_per_fOhm_m2": 0.387, "the_bulk's_per_fOhm_m2": 0.298, "over_the_bulk's": 1.29, "over_the_bare_film's": 0.902, "quanta_with_the_chemical_potential_shifted_by_eV": {"-0.2": 6.04, "-0.1": 6.24, "+0.1": 6.21, "+0.2": 6.24}, "conductivity_over_the_bulk's_if_all_states_had_one_lifetime": 1.13}, "[1-100]": {"in_quanta_of_2e2_over_h_per_nm_of_width": 6.4, "per_area_of_the_cross_section_per_fOhm_m2": 0.39, "the_bulk's_per_fOhm_m2": 0.298, "over_the_bulk's": 1.31, "over_the_bare_film's": 0.909, "quanta_with_the_chemical_potential_shifted_by_eV": {"-0.2": 6.04, "-0.1": 6.27, "+0.1": 6.46, "+0.2": 6.5}, "conductivity_over_the_bulk's_if_all_states_had_one_lifetime": 1.13}}, "density_of_states_at_the_chemical_potential_per_eV_and_atom_of_the_conductor": 0.248, "the_bulk's_density_of_states": 0.156}}, "agreement_on_the_conductance_per_area": {"[11-20]": {"range_across_methods_as_percent_of_their_mean": 15, "it_is": "above the bulk's in every method"}, "[1-100]": {"range_across_methods_as_percent_of_their_mean": 13, "it_is": "above the bulk's in every method"}}, "inside_the_film": {"about": "In r²SCAN. The shares of the conductance along [11-20] weigh each state by its projections on the atoms' spheres, which favour d orbitals.", "layers": 9, "spacings_of_the_top_layers_in_the_bulk_and_here_A": [[1.42, 1.338], [1.42, 1.462], [1.42, 1.398]], "the_cover": {"atoms_per_nm2": 6.8, "height_over_the_conductor's_highest_atom_A": 1.4, "bonds_within_1.25_times_its_shortest_A": {"W": [2.21, 2.21, 2.22], "C": [2.74]}, "percent_of_the_conductance": 0.6}, "percent_of_the_conductance_by_layer_from_the_top": [["W2", 25.6], ["C2", 0.7], ["W2", 14.0], ["C2", 0.2], ["W2", 13.7], ["C2", 0.4], ["W2", 11.2], ["C2", 3.1], ["W2", 30.5]]}, "structure_in_r²SCAN": {"repeat_A": [[4.3746, 2.5256, 0.0], [-1.4582, 2.5256, 0.0]], "currents'_directions": {"[11-20]": [1.0, 0.0, 0.0], "[1-100]": [0.0, -1.0, 0.0]}, "atoms_A": [["W", -0.043, -0.059, 7.579], ["C", 1.415, 0.782, 8.936], ["W", -0.043, -0.06, 10.371], ["C", 1.415, 0.782, 11.796], ["W", -0.044, -0.06, 13.211], ["C", 1.416, 0.783, 14.646], ["W", -0.042, -0.059, 16.048], ["C", 1.407, 0.778, 17.502], ["W", -0.006, -0.038, 18.846], ["W", 1.415, 2.466, 7.579], ["C", 2.873, 3.308, 8.936], ["W", 1.415, 2.466, 10.371], ["C", 2.874, 3.308, 11.796], ["W", 1.415, 2.466, 13.209], ["C", 2.872, 3.307, 14.653], ["W", 1.412, 2.464, 16.048], ["C", 2.868, 3.305, 17.517], ["W", 1.376, 2.444, 18.848], ["F", 2.87, 3.306, 20.253]]}, "run_times": ["r²SCAN relaxation of a bulk crystal, in VASP, 4 runs (1 to 2 atoms): 13 to 41 s each on 16 vCPUs (AMD EPYC, Intel Xeon).", "r²SCAN bands of a bulk crystal, in VASP (2 atoms): 1,062 s on 16 vCPUs (AMD EPYC).", "PBEsol relaxation of a bulk crystal, in VASP, 4 runs (1 to 2 atoms): 5 to 50 s each on 16 vCPUs (AMD EPYC, Intel Xeon).", "PBEsol bands of a bulk crystal, in VASP (2 atoms): 257 s on 16 vCPUs (AMD EPYC).", "RPBE relaxation of a bulk crystal, in VASP, 4 runs (1 to 2 atoms): 10 to 38 s each on 16 vCPUs (AMD EPYC, Intel Xeon).", "RPBE bands of a bulk crystal, in VASP (2 atoms): 310 s on 16 vCPUs (AMD EPYC).", "PBEsol bands with spin–orbit coupling of a bulk crystal, in VASP (2 atoms): 1,563 s on 16 vCPUs (AMD EPYC).", "PBEsol relaxation of a film, in VASP, 10 runs (9 to 19 atoms): 82 to 2,795 s each on 16 vCPUs (AMD EPYC, Intel Xeon).", "r²SCAN relaxation of a film, in VASP, 3 runs (9 to 19 atoms): 283 to 1,775 s each on 16 vCPUs (AMD EPYC).", "r²SCAN single point of a film, in VASP, 7 runs (9 to 19 atoms): 156 to 1,137 s each on 16 vCPUs (AMD EPYC, Intel Xeon).", "r²SCAN bands of a film, in VASP, 2 runs (9 to 19 atoms): 975 to 7,480 s each on 16 vCPUs (AMD EPYC, Intel Xeon).", "r²SCAN single point of a bulk crystal, in VASP, 2 runs (1 to 2 atoms): 15 to 33 s each on 16 vCPUs (AMD EPYC, Intel Xeon).", "PBEsol bands of a film, in VASP, 2 runs (9 to 19 atoms): 546 to 5,182 s each on 16 vCPUs (Intel Xeon).", "PBEsol single point of a bulk crystal, in VASP, 2 runs (1 to 2 atoms): 16 to 19 s each on 16 vCPUs (AMD EPYC, Intel Xeon).", "RPBE bands of a film, in VASP, 2 runs (9 to 19 atoms): 549 to 4,690 s each on 16 vCPUs (AMD EPYC, Intel Xeon).", "RPBE single point of a bulk crystal, in VASP, 2 runs (1 to 2 atoms): 11 to 18 s each on 16 vCPUs (AMD EPYC, Intel Xeon).", "PBEsol bands with spin–orbit coupling of a film, in VASP, 2 runs (9 to 19 atoms): 3,380 to 7,696 s each on 16 vCPUs (AMD EPYC).", "PBEsol relaxation of a film, in VASP, which ended unfinished (19 atoms): 2,756 s on 16 vCPUs (AMD EPYC).", "r²SCAN relaxation of a molecule, in VASP, 2 runs (2 atoms): 22 to 31 s each on 16 vCPUs (AMD EPYC).", "r²SCAN single point of a molecule, in VASP (2 atoms): 42 s on 16 vCPUs (AMD EPYC).", "PBEsol single point of a film, in VASP (9 atoms): 171 s on 16 vCPUs (Intel Xeon).", "PBEsol relaxation of a molecule, in VASP, 2 runs (2 atoms): 6 to 47 s each on 16 vCPUs (AMD EPYC).", "PBEsol single point of a molecule, in VASP (2 atoms): 12 s on 16 vCPUs (AMD EPYC).", "RPBE single point of a film, in VASP (9 atoms): 143 s on 16 vCPUs (AMD EPYC).", "RPBE relaxation of a molecule, in VASP, 2 runs (2 atoms): 8 to 17 s each on 16 vCPUs (AMD EPYC).", "RPBE single point of a molecule, in VASP (2 atoms): 12 s on 16 vCPUs (AMD EPYC)."]}